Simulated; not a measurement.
{"formula": "MgAlON", "space_group": "Pca2_1", "property": "vacancy", "of": {"defect": "O vacancy", "charge": 0}, "method": {"name": "r²SCAN supercell, relaxed in a fixed cell", "program": "dft", "known_error": "In 25 pure metals the vacancy's energy was 0.3 eV from the measured one on average and up to 1.1 eV off, and O's in twelve oxides 0.8 eV and up to 1.9; no alloy or metallic compound was checked, and of magnetic compounds only two oxides, whose O vacancies were 0.3 and 0.9 eV too high."}, "notes": ["It is in a supercell of 128 atoms that repeats every 12.0 Å.", "In the compound the chemical potential of O is at most its element's, and wherever it is lower, the vacancy costs less by as much.", "Only the neutral defect was calculated, though in a crystal with a gap a charged one may cost less.", "The remaining notes are on the crystal's structure and ground state.", "The gap in r²SCAN is typically 20 to 30% too narrow, by our tests."], "values": {"formation_energy_with_its_atom_put_in_its_element_eV": 6.96, "the_same_with_no_atom_moved_eV": 6.98, "element_as": "O₂ molecules", "change_of_net_moment_muB": 0.0}, "structure": {"cell": {"a": 5.525, "b": 6.355, "c": 5.062}, "sites": [["Mg", "4a", 0.0829, 0.1343, 0], ["Al", "4a", 0.0867, 0.6143, 0.0067], ["O", "4a", 0.067, 0.1382, 0.6016], ["N", "4a", 0.0975, 0.6105, 0.6374]], "relaxed_in": "r²SCAN", "starting_structure": "a calculated one from the Open Quantum Materials Database"}, "ground_state": {"method": "r²SCAN", "program": "dft", "energy_above_hull_meV_per_atom": 85, "magnetic_order": "none"}, "notes_on_the_results": {"notes": ["Relaxing moves the nearest atoms: 1 Al by under 0.01 Å; 3 Mg by 0.02 Å inwards on average.", "The crystal's gap in r²SCAN is 3.57 eV, and the vacancy leaves 2.0 electrons in it, about 1.0 eV above the valence band.", "A learned potential (PET-OMat) gave DFT its first guess, and found no other low minimum by pushing the atoms around this vacancy."]}, "run_times": {"this_property": ["The learned potential PET-OMat, relaxations of a supercell with a vacancy (127 atoms, 1 defect position): 74 s on 16 vCPUs (AMD EPYC).", "r²SCAN relaxation in a fixed cell, 2 runs (4 k-points, 4 steps): 29 s (127 atoms) and 29 s (128 atoms) on 16 vCPUs (Intel Xeon).", "r²SCAN single point, 4 runs (127 atoms): from 21 s (4 k-points, spin-polarised) to 2.3 min (16 k-points) on 16 vCPUs, summing to 3.5 min.", "r²SCAN single point, 2 runs (16 atoms): 12 s (32 k-points) and 23 s (128 k-points) on 4 vCPUs (Intel Xeon).", "Together these used 94 vCPU-minutes.", "Its runs, timed or not, include those on the perfect crystal, but not any shared ones behind its element's energy."]}}